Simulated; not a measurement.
{"formula": "Rb2InMoF6", "space_group": "Fm-3m", "property": "magnetic ground state among collinear orders", "method": {"name": "r²SCAN+U (U = 2.7 eV on Mo)", "program": "dft", "known_error": "On oxides and halides with a U in our tests, it told rightly whether a magnet has a net moment or is an antiferromagnet in 158 of 184, missed measured ordered moments by 0.3 μB on average, and gave an order to 10 of 11 that really have none. Its competing phases and elements may have used any of our builds. Put on one zero, their energies agreed within 0.13 meV per atom in nine of ten, but about one magnetic run in fifty ended in another state."}, "notes": ["The moments are spins alone, and a site's is that within a sphere whose radius is about 0.4 of its atom's shortest bond. That holds only a third to three quarters of a 4d or 5d ion's spin.", "The gap in r²SCAN+U may be too narrow, but a U on Mo or W can also open a gap in a crystal that is really a metal."], "caution": "Some of these results are doubtful; see the notes after them.", "values": {"magnetic_order": "antiferromagnetic", "kind_of_order_is_decided_in_this_method": true, "net_moment_μB_per_formula_unit": 0.0, "site_moments_μB": {"Mo": [1.75, -1.75], "F": [0.03, -0.03]}, "list_of_orders": [{"order": "the ground state's order (spins opposed in half of the Mo–Mo pairs at 6.52 Å)", "energy_meV_per_magnetic_atom": -0.6}, {"order": "spins opposed in 2/3 of the Mo–Mo pairs at 6.52 Å", "energy_meV_per_magnetic_atom": -0.2}, {"order": "parallel spins", "energy_meV_per_magnetic_atom": 0}, {"order": "no moments", "energy_meV_per_magnetic_atom": 3893}]}, "structure": {"cell": {"a": 9.225}, "sites": [["Rb", "8c", 0.25, 0.25, 0.25], ["In", "4a", 0, 0, 0], ["Mo", "4b", 0.5, 0.5, 0.5], ["F", "24e", 0.2764, 0, 0]], "relaxed_in": "r²SCAN+U (U = 2.7 eV on Mo)", "starting_structure": "a calculated one from the Alexandria database"}, "ground_state": {"method": "r²SCAN+U", "program": "dft", "energy_above_hull_meV_per_atom": 78}, "notes_on_the_results": {"notes": ["By their coarse meshes of k-points, the list's energies can be several meV off.", "The lowest orders that were compared lie within 1 meV per magnetic atom of each other, so in this method the crystal would order only below about 10 K, if at all, unless other pairs of spins couple more strongly.", "The lowest calculated mixture of competing phases rests on the fitted energy of Mo, with which that metal's compounds are usually off by 0.1 eV for each of its atoms, and seldom by over 0.3. Alloys and other metal-rich compounds of Mo are left out in r²SCAN+U, and one of them might lower the mixture.", "Spins are opposed in half of the Mo–Mo pairs at 6.52 Å and in all at 9.22 Å. The spins form alternating (111) layers, 5.3 Å apart. With its spins parallel, the net moment is 3.00 μB per formula unit, which counts the spin outside the spheres too.", "This is the lowest state found from four collinear starts. The list's distances and energies, per Mo, are from rougher runs with fewer k-points, on the structure relaxed from parallel spins. With the full k-points, and relaxed only where that promised a gain, this state lies 0.5 meV per Mo below parallel spins. Relaxing this order promised next to no gain, so its structure is the one to which the parallel start relaxed. In the list, the state at +3893 is a metal."]}}